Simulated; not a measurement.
{"formula": "Ca2PdAuN", "space_group": "P4/mmm", "property": "band gap", "method": {"name": "HSE06, without phonons or spin–orbit coupling", "program": "dft", "known_error": "In our tests HSE06 left no gap in two magnets that are measured to have one of about 1 eV or more."}, "notes": ["The calculation keeps the crystal's symmetry, so it could miss a gap that needs orbitals or charges to order, or atoms to pair.", "Spin–orbit coupling, which is left out, can open a gap in a partly filled 4d or 5d shell."], "caution": "The crystal's structure or ground state is in some doubt; see the notes after the results.", "structure": {"cell": {"a": 4.889, "c": 3.982}, "sites": [["Ca", "2e", 0, 0.5, 0.5], ["Pd", "1a", 0, 0, 0], ["Au", "1c", 0.5, 0.5, 0], ["N", "1b", 0, 0, 0.5]], "relaxed_in": "r²SCAN", "starting_structure": "a calculated one from the Alexandria database"}, "values": {"band_gap_eV": 0.0, "sizes_of_the_largest_moments_within_atomic_spheres_μB": {"N": 0.25, "Pd": 0.21}}, "ground_state": {"method": "r²SCAN", "program": "dft", "energy_above_hull_meV_per_atom": 61, "band_gap_eV": 0.0, "band_gap_with_spin_orbit_eV": 0.0, "magnetic_order": "antiferromagnetic"}, "notes_on_the_results": {"notes": ["The remaining notes are on the crystal's structure and ground state.", "Only some starts reach its moments, and DFT often gives such a metal moments that the real one lacks, so this one's may not be real."]}, "run_times": {"this_property": ["HSE06 single point with band energies (10 atoms, 108 k-points, bands at 7 k-points, spin-polarised): 58 s on 16 vCPUs (AMD EPYC).", "PBEsol+U single point (10 atoms, 16 k-points, spin-polarised): 8 s on 4 vCPUs (AMD EPYC).", "HSE06 single point (10 atoms, 108 k-points, spin-polarised): 42 s on 16 vCPUs (AMD EPYC).", "Together these used 27 vCPU-minutes."]}}